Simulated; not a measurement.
{"formula": "Pd14ZnBi", "space_group": "P4/mmm", "property": "relaxed structure and formation energy", "method": {"name": "r²SCAN", "program": "our DFT code", "known_error": "On alloys and other crystals with few anions or none in our tests, it missed measured formation enthalpies by 0.05 eV per atom and volumes by 1.5% on average. Its competing phases and elements may have used any of our builds. Put on one zero, their energies agreed within 0.13 meV per atom in nine of ten, but about one magnetic run in fifty ended in another state."}, "notes": ["A learned potential took the relaxation's first steps, and DFT finished it. No distortion of lower symmetry was looked for, except any that an order of spins or orbitals brings, so the crystal may be unstable against one.", "The values with spin–orbit coupling rest on a further run, with no atom moved. All the others leave it out. In our tests on six compounds, our DFT code and VASP differed by 0.01 eV per atom on average in the coupling's effect on the formation energy.", "The hull is built from a list of measured and predicted phases of these elements, in the same method. Most of those were relaxed by a learned potential and then loosely by DFT, which in a few left the potential's cell as it was.", "In our tests the cohesive energies of 22 transition metals missed by 0.4 eV per atom on average, and a compound carries its elements' errors in proportion.", "Without spin–orbit coupling, which lowers free atoms of Tl, Pb, Bi and Po, the cohesive energy is too high.", "The states at the Fermi level are averaged over about 0.1 eV.", "A label such as Pd1 counts that element's sites, in the structure's order.", "The formation energy is relative to fcc Pd (ferromagnetic in r²SCAN, unlike the real metal; the moments lower that metal by about 10 meV per Pd atom), hcp Zn and rhombohedral Bi.", "Our list of phases has no other structure of this formula, so none was compared."], "values": {"formation_energy_eV_per_atom": -0.147, "energy_above_hull_meV_per_atom": 21, "cohesive_energy_eV_per_atom": 3.97, "band_gap_eV": 0.0, "states_at_fermi_level_per_eV_per_atom": 1.05, "unenhanced_sommerfeld_coefficient_mJ_per_K2_per_mol_of_atoms": 2.48, "density_g_per_cm3": 11.92, "volume_Å3_per_atom": 15.36, "magnetic_order": "none", "formation_energy_with_spin_orbit_eV_per_atom": -0.132, "band_gap_with_spin_orbit_eV": 0.0, "states_at_fermi_level_with_spin_orbit_per_eV_per_atom": 1.04, "dimensions_of_bonding": 3, "is_polar": false, "nearest_neighbours_Å": {"Pd–Pd": 2.75, "Pd–Zn": 2.75, "Pd–Bi": 2.8}, "neighbours": {"Pd1 and Pd4": "12 Pd at 2.75 to 2.82 Å [cuboctahedron]", "Pd2": "12 Pd (8 at 2.80 and 4 at 2.82 Å) [cuboctahedron]", "Pd3": "8 Pd at 2.78 Å, 2 Zn at 2.82 Å and 2 Bi at 2.82 Å [cuboctahedron]", "Pd5": "10 Pd at 2.75 to 2.87 Å, 1 Zn at 2.75 Å and 1 Bi at 2.80 Å [cuboctahedron]", "Zn": "12 Pd (8 at 2.75 and 4 at 2.82 Å) [cuboctahedron]", "Bi": "12 Pd (8 at 2.80 and 4 at 2.82 Å) [cuboctahedron]"}, "shortest_distances_of_other_pairs_Å": {"Zn–Bi": 3.99}, "lowest_mixture_of_other_formulas": [{"formula": "Pd8Zn", "space_group": "I4/mmm", "share_of_atoms": 0.516, "formation_energy_eV_per_atom": -0.166, "structure_is_from": "OQMD"}, {"formula": "Pd13Bi2", "space_group": "P-1", "share_of_atoms": 0.469, "formation_energy_eV_per_atom": -0.161, "structure_is_from": "our own calculations"}, {"formula": "Pd2Zn", "space_group": "Pnma", "share_of_atoms": 0.016, "formation_energy_eV_per_atom": -0.48, "structure_is_from": "the Materials Project"}], "energy_above_that_mixture_meV_per_atom": 21}, "structure": {"cell": {"a": 5.644, "c": 7.713}, "sites": [["Pd", "1a", 0, 0, 0], ["Pd", "1c", 0.5, 0.5, 0], ["Pd", "2e", 0, 0.5, 0.5], ["Pd", "2f", 0, 0.5, 0], ["Pd", "8r", 0.2456, 0.2456, 0.2497], ["Zn", "1b", 0, 0, 0.5], ["Bi", "1d", 0.5, 0.5, 0.5]], "relaxed_in": "r²SCAN", "before_relaxation": {"source": "a calculated one from the Alexandria database", "space_group": "P4/mmm", "cell": {"a": 5.711, "c": 7.754}, "sites": [["Pd", "1a", 0, 0, 0], ["Pd", "1c", 0.5, 0.5, 0], ["Pd", "2e", 0, 0.5, 0.5], ["Pd", "2f", 0, 0.5, 0], ["Pd", "8r", 0.2457, 0.2457, 0.2494], ["Zn", "1b", 0, 0, 0.5], ["Bi", "1d", 0.5, 0.5, 0.5]]}}, "notes_on_the_results": {"notes": ["No lower state came from starting with parallel or opposed spins."]}, "run_times": {"relaxation_and_ground_state": ["The learned potential PET-MAD, first guess at the structure, which DFT may not use (16 atoms): 14 s on 4 vCPUs (AMD EPYC).", "Our DFT code, r²SCAN single point, 16 runs (16 atoms): from 27 s (150 k-points, light settings) to 81 s (150 k-points, spin-polarised, light settings) on 4 vCPUs (Intel Xeon), summing to 14 min.", "Our DFT code, r²SCAN single point, 5 runs (16 atoms): from 13 s to 36 s (both of those: 150 k-points, spin-polarised, light settings) on 16 vCPUs, summing to 1.9 min.", "Our DFT code, r²SCAN relaxation, 2 runs (16 atoms, 5 steps): 12 s (150 k-points) and 28 s (864 k-points) on 16 vCPUs.", "Our DFT code, r²SCAN single point with band energies (16 atoms, 245 k-points, bands at 100 k-points): 10 s on 16 vCPUs (AMD EPYC).", "Our DFT code, r²SCAN single point with density of states (16 atoms, 72 k-points, 576-point k-mesh for the density of states): 9 s on 16 vCPUs (AMD EPYC).", "Our DFT code, r²SCAN+SOC single point with density of states (16 atoms, 72 k-points, 576-point k-mesh for the density of states): 25 s on 16 vCPUs (AMD EPYC).", "Together these used 1.8 vCPU-hours."]}}